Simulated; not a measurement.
{"formula": "Ca2AuSn2", "space_group": "C2/m", "property": "plasma frequency and Fermi velocity", "method": {"name": "r²SCAN", "program": "The DFT code and BoltzTraP2 26.3.1", "known_error": "In our tests on 28 metals, its plasma frequencies missed the measured ones by 13% in the median and were mostly too high, most of all in the magnets Fe and FeSn, at 1.7 and 2.6 times the measured."}, "notes": ["BoltzTraP2 interpolated the bands from 1639 irreducible k-points. The sums over the Fermi surface are at 300 K, without spin–orbit coupling. The plasma frequency is Drude's, unscreened. All electrons are taken to have one mean free path λ, which isn't calculated. Correlations that make electrons heavier are left out."], "structure": {"cell": {"a": 11.22, "b": 4.693, "c": 11.288, "beta": 116.93}, "sites": [["Ca", "4i", 0.0123, 0, 0.3306], ["Ca", "4i", 0.1842, 0, 0.1124], ["Au", "4i", 0.2764, 0, 0.6644], ["Sn", "4i", 0.3541, 0, 0.4437], ["Sn", "4i", 0.4739, 0, 0.1143]], "relaxed_in": "r²SCAN", "starting_structure": "a calculated one from the Alexandria database"}, "values": {"plasma_frequency_eV": 3.26, "rms_fermi_velocity_1e5_m_per_s": 6.15, "resistivity_times_mean_free_path_1e-16_ohm_m2": 29.5, "lowest_plasma_frequency_eV": 2.51, "highest_plasma_frequency_eV": 3.99, "resistivity_times_mean_free_path_along_best_axis_1e-16_ohm_m2": 20.1, "resistivity_times_mean_free_path_along_worst_axis_1e-16_ohm_m2": 46.8}, "ground_state": {"method": "r²SCAN", "program": "dft", "energy_above_hull_meV_per_atom": 6, "magnetic_order": "none"}, "notes_on_the_results": {"notes": ["The plasma frequency is 3.99 eV along b, 3.10 at 10° from the normal to the bc plane and 2.51 at 10° from c, with a root mean square of 3.26. On their own k-mesh, these sums have 0.28 states per eV and atom at the Fermi level.", "The resistivity times λ is 20.1 × 10⁻¹⁶ Ω m² along b, 32.7 at 9° from the normal to the bc plane and 46.8 at 9° from c, with a harmonic mean of 29.5."]}, "run_times": {"this_property": ["r²SCAN single point with band energies, 7 runs (10 atoms, 196 k-points): from 18 s (bands at 82 k-points) to 61 s (bands at 1,639 k-points) on 16 vCPUs (AMD EPYC), summing to 3.7 min.", "BoltzTraP2, band interpolation and Boltzmann transport, 4 runs (10 atoms, 4 bands): from 4 s (82 irreducible k-points) to 19 s (1,639 irreducible k-points) on 4 vCPUs (AMD EPYC), summing to 34 s.", "Together these used 61 vCPU-minutes."]}}